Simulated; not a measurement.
{"formula": "MnFe4Si3", "space_group": "Amm2", "property": "plasma frequency and Fermi velocity", "method": {"name": "r²SCAN", "program": "The DFT code and BoltzTraP2 26.3.1", "known_error": "In our tests on 28 metals, its plasma frequencies missed the measured ones by 13% in the median and were mostly too high, most of all in the magnets Fe and FeSn, at 1.7 and 2.6 times the measured."}, "notes": ["BoltzTraP2 interpolated the bands from 483 irreducible k-points. The sums over the Fermi surface are at 300 K, without spin–orbit coupling. The plasma frequency is Drude's, unscreened. All electrons are taken to have one mean free path λ, which isn't calculated. Correlations that make electrons heavier are left out.", "These are the figures of the magnetic order that is given, and can change much with that order.", "The remaining notes are on the crystal's structure and ground state.", "r²SCAN puts the magnetic metals Cr, Fe and Co too low in energy beside many of their compounds, so one that has been made can seem unstable, most of all where that element is among its competing phases.", "r²SCAN can give a metal moments that are too large, or that the real one lacks, and can choose the wrong order."], "caution": "The crystal's structure or ground state is in some doubt; see the notes after the results.", "structure": {"cell": {"a": 4.657, "b": 11.616, "c": 6.865}, "sites": [["Mn", "4d", 0, 0.1154, 0], ["Fe", "2a", 0, 0, 0.3623], ["Fe", "2b", 0.5, 0, 0.8619], ["Fe", "4e", 0.5, 0.1156, 0.2344], ["Fe", "8f", 0.2491, 0.17, 0.6163], ["Si", "2a", 0, 0, 0.7073], ["Si", "2b", 0.5, 0, 0.5132], ["Si", "4d", 0, 0.198, 0.3204], ["Si", "4e", 0.5, 0.1977, 0.9156]], "relaxed_in": "r²SCAN", "starting_structure": "a calculated one from the Materials Project"}, "values": {"plasma_frequency_eV": 3.36, "rms_fermi_velocity_1e5_m_per_s": 2.91, "resistivity_times_mean_free_path_1e-16_ohm_m2": 15.9, "lowest_plasma_frequency_eV": 2.77, "highest_plasma_frequency_eV": 4.21, "resistivity_times_mean_free_path_along_best_axis_1e-16_ohm_m2": 9.34, "resistivity_times_mean_free_path_along_worst_axis_1e-16_ohm_m2": 25.4, "spin_polarisation_of_current_percent": 53}, "ground_state": {"method": "r²SCAN", "program": "dft", "energy_above_hull_meV_per_atom": 15, "magnetic_order": "ferromagnetic", "kind_of_order_is_decided_in_this_method": false}, "notes_on_the_results": {"notes": ["The plasma frequency is 4.21 eV along a, 2.89 along b and 2.77 along c, with a root mean square of 3.36.", "The resistivity times λ is 9.34 × 10⁻¹⁶ Ω m² along a, 23.7 along b and 25.4 along c, with a harmonic mean of 15.9.", "The mean plasma frequency is 2.93 eV for the majority spin and 1.63 eV for the minority spin, which add in squares. In these sums the two spins have 0.14 and 0.45 states per eV and atom, with root-mean-square velocities of 5.24 and 1.61 × 10⁵ m/s. With one relaxation time, the current's spin polarisation is 53%, in favour of the majority spin.", "The remaining notes are on the crystal's structure and ground state.", "The magnetic order is undecided, since the lowest states are too close to rank with confidence."]}, "run_times": {"this_property": ["r²SCAN single point with band energies, 6 runs (16 atoms, 480 k-points, spin-polarised): from 60 s (bands at 81 k-points) to 1.8 min (bands at 320 k-points) on 16 vCPUs (AMD EPYC), summing to 8.4 min.", "BoltzTraP2, band interpolation and Boltzmann transport, 3 runs (16 atoms, 17 bands): from 6 s (81 irreducible k-points) to 7 s (483 irreducible k-points) on 4 vCPUs (Intel Xeon), summing to 20 s.", "Together these used 2.3 vCPU-hours."]}}